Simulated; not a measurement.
{"formula": "Nd2Te3", "space_group": "Pnma", "property": "the gap in a hybrid made for molecules, with unscreened exchange at long range", "method": {"name": "a long-range corrected hybrid, starting from the crystal as relaxed in r²SCAN+rVV10", "program": "dft", "settings": {"hybrid": "CAM-B3LYP"}, "run_in": "CAM-B3LYP", "as_run": ["The DFT code calculated the crystal as relaxed in r²SCAN+rVV10, with no atom moved, in CAM-B3LYP, which has 19% exact exchange at short range and 65% at long range, with parameters fitted to molecules."], "in_general": "CAM-B3LYP (Yanai et al., 2004) and LC-ωPBE (Vydrov and Scuseria, 2006) lack a crystal's screening. Spin–orbit coupling and zero-point motion are left out. Allowing for those, in our tests CAM-B3LYP's gaps were 1 to 3 eV too wide in semiconductors and main-group oxides, and LC-ωPBE's 4 to 5, reaching 5 and 7 with partly filled d shells. CAM-B3LYP was within about 1 eV in alkali halides and alkaline-earth fluorides. The DFT code gives the levels and the moments. Our own scripts find the band edges, taking levels between the k-mesh's points from a like hybrid of shorter range.", "caveats": ["The 4f electrons of Nd are held in the core, so these bands lack their levels, some of which may really lie inside a gap.", "Spin–orbit coupling, which is left out, may narrow this gap. In our tests on 257 tellurides, pooled over methods from PBE and r²SCAN to hybrids and G₀W₀, it took 0.2 eV off the gap in the median, and up to 0.6.", "Our PAW files hold the 4f electrons of Nd in the core, as those of a trivalent ion, so its 4f moments and levels are left out unless a method treats that shell by name."]}, "notes": ["The DFT code calculated the crystal as relaxed in r²SCAN+rVV10, with no atom moved, in CAM-B3LYP, which has 19% exact exchange at short range and 65% at long range, with parameters fitted to molecules.", "The 4f electrons of Nd are held in the core, so these bands lack their levels, some of which may really lie inside a gap."], "values": {"band_gap_by_CAM-B3LYP_in_eV": 2.78}, "structure": {"cell": {"a": 12.294, "b": 4.411, "c": 11.982}, "sites": [["Nd", "4c", 0.0166, 0.25, 0.1874], ["Nd", "4c", 0.1961, 0.25, 0.4985], ["Te", "4c", 0.1193, 0.25, 0.9428], ["Te", "4c", 0.2748, 0.25, 0.1982], ["Te", "4c", 0.4569, 0.25, 0.8764]], "relaxed_in": "r²SCAN+rVV10", "starting_structure": "a measured one from the Crystallography Open Database"}, "notes_on_the_results": {"notes": ["Band gap (CAM-B3LYP): 2.78 eV, direct, at Γ. Spin–orbit coupling, which is left out, may narrow this gap. In our tests on 257 tellurides, pooled over methods from PBE and r²SCAN to hybrids and G₀W₀, it took 0.2 eV off the gap in the median, and up to 0.6. r²SCAN+rVV10's own gap is 0.14 eV, and direct."]}, "run_times": {"this_calculation": ["CAM-B3LYP single point (20 atoms, 20 k-points): 3.5 min on 32 vCPUs (Intel Xeon).", "The DFT code, double-range-separated hybrid single point with band energies, 2 runs (20 atoms, 20 k-points): 3.7 min (bands at 5 k-points) and 4.5 min (bands at 2 k-points) on 32 vCPUs (AMD EPYC).", "Together these used 6.2 vCPU-hours."]}}